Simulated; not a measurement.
{"formula": "CuSiO3·H2O", "space_group": "R-3", "property": "the elastic constants, and the bulk, shear and Young's moduli", "method": {"name": "small strains, starting from the crystal as relaxed in optB88-vdW", "program": "VASP 6.6.1", "run_in": "optB88-vdW", "as_run": ["VASP strained the relaxed crystal, in optB88-vdW."], "in_general": "The cell is strained slightly along each independent direction, its atoms are relaxed, and the elastic constants are read from the stresses, in the ground state's own method and magnetic order. The moduli are Hill's means for a dense polycrystal at 0 K. They say how a perfect crystal gives at first, and nothing of when it yields or breaks. Our DFT code, VASP or ABINIT gives the forces and stresses, and our own scripts fit the constants to them. Outside our DFT code they also relax the atoms, and they correct VASP's stress for its cutoff."}, "notes": ["VASP strained the relaxed crystal, in optB88-vdW."], "structure": {"cell": {"a": 14.68, "c": 7.813}, "sites": [["Cu", "18f", 0.0033, 0.4053, 0.4346], ["H", "18f", 0.0262, 0.1503, 0.9568], ["H", "18f", 0.0623, 0.8897, 0.1927], ["Si", "18f", 0.0426, 0.825, 0.5417], ["O", "18f", 0.0214, 0.7201, 0.4353], ["O", "18f", 0.0466, 0.8657, 0.0731], ["O", "18f", 0.0659, 0.5579, 0.3833], ["O", "18f", 0.0709, 0.1805, 0.4163]], "relaxed_in": "optB88-vdW", "starting_structure": "a measured one from the Crystallography Open Database"}, "values": {"bulk_modulus_in_GPa": 92, "shear_modulus_in_GPa": 39, "Young's_modulus_in_GPa": 103}, "notes_on_the_results": {"notes": ["Elastic constants in GPa (atoms relaxed under strains of about 1%, x along a and y in the plane of a and b, averaged over magnetic domains): C₁₁ = 147, C₁₂ = 69.8, C₁₃ = 58.8, C₃₃ = 159, C₄₄ = 39.0, C₁₄ = 10.9, C₁₅ = 5.1.", "A polycrystal, by Hill's mean: bulk modulus 91.9 GPa, shear modulus 39.1 GPa, Young's modulus 103 GPa, Poisson's ratio 0.31."]}, "run_times": {"this_calculation": ["The learned potential PET-OMat, finite-difference Hessian to precondition DFT's relaxation, 13 runs (48 atoms): 32 to 40 s each on 4 vCPUs (AMD EPYC), summing to 7.9 min.", "VASP, optB88-vdW relaxation in a fixed cell for the elastic constants, 13 runs (48 atoms, 150 k-points, spin-polarised): from 51 min (1 step) to 2.9 h (4 steps) on 32 vCPUs, summing to 25 h.", "VASP, optB88-vdW single point for the elastic constants (48 atoms, 150 k-points, spin-polarised): 47 min on 32 vCPUs (AMD EPYC).", "Together these used 829 vCPU-hours."]}}